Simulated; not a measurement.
{"formula": "MgS", "space_group": "Fm-3m", "property": "relaxed structure and ground state", "method": {"name": "LDA", "program": "dft", "in_general": "The crystal is relaxed with density functional theory in a plane-wave PAW code, using LDA, the local density approximation, with spin. DFT starts from a learned potential's guess (PET-MAD or PET-OMat) where that lies near the starting structure, and from the starting structure too where the guess goes far. A few collinear magnetic orders are tried wherever a moment survives, and the relaxation keeps the starting symmetry unless such an order lowers it. All this is at 0 K, for perfectly ordered crystals, without zero-point energy, spin–orbit coupling, a Hubbard U or long-range dispersion forces.", "caveats": ["Its PAW files were made for PBE, and in tests two programs' LDA formation energies typically differed by 0.01 eV per atom, and by 0.02 in oxides."]}, "structure": {"cell": {"a": 5.129}, "sites": [["Mg", "4a", 0, 0, 0], ["S", "4b", 0.5, 0.5, 0.5]], "relaxed_in": "LDA", "starting_structure": "a measured one from the Crystallography Open Database", "before_relaxation": {"space_group": "Fm-3m", "cell": {"a": 5.203}, "sites": [["Mg", "4a", 0, 0, 0], ["S", "4b", 0.5, 0.5, 0.5]]}}, "values": {"volume_Å3_per_atom": 16.87, "density_g_per_cm3": 2.77, "formation_energy_eV_per_atom": -1.541, "band_gap_eV": 2.65, "least_direct_gap_eV": 3.83, "magnetic_order": "none"}, "measured": ["Measured at an unlisted temperature: a = 5.203 Å (Wyckoff, Crystal Structures, volume 1, 1963; COD 9008672). The relaxed volume is 4.2% smaller."], "notes_on_the_results": {"notes": ["Relaxed MgS: space group Fm-3m, 2 atoms in the primitive cell, 16.87 Å³ per atom, 2.77 g/cm³", "Neighbours: Mg has 6 S at 2.56 Å [MgS₆ octahedron]. S has 6 Mg at 2.56 Å. The shortest Mg–Mg distance is 3.63 Å.", "Formation energy: −1.541 eV per atom, from hcp Mg (space group P6_3/mmc) and orthorhombic S₈ (space group Fddd).", "Magnetism: no moments survive from a start with parallel spins.", "Band gap (LDA): 2.65 eV, indirect, from Γ to X. The least direct gap is 3.83 eV, at Γ."]}, "run_times": {"this_calculation": ["LDA single point, 2 runs (2 atoms): 1 s (7×7×7 k-mesh, spin-polarised) and 1 s (10×10×10 k-mesh) on 4 vCPUs.", "LDA relaxation (2 atoms, 7×7×7 k-mesh, 3 steps): 3 s on 4 vCPUs (Intel Xeon).", "LDA single point with band energies, 4 runs (2 atoms, 7×7×7 k-mesh): from 1 s (bands at 12 k-points) to 2 s (bands at 11 k-points) on 4 vCPUs, summing to 6 s.", "Together these used 44 vCPU-seconds."]}}